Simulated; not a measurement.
{"formula": "Ba2Ag6Zn3", "space_group": "P-62m", "property": "plasma frequency and Fermi velocity", "method": {"name": "r²SCAN", "program": "The DFT code and BoltzTraP2 26.3.1", "known_error": "In our tests on 28 metals, its plasma frequencies missed the measured ones by 13% in the median and were mostly too high, most of all in the magnets Fe and FeSn, at 1.7 and 2.6 times the measured."}, "notes": ["BoltzTraP2 interpolated the bands from 450 irreducible k-points. The sums over the Fermi surface are at 300 K, without spin–orbit coupling. The plasma frequency is Drude's, unscreened. All electrons are taken to have one mean free path λ, which isn't calculated. Correlations that make electrons heavier are left out."], "values": {"plasma_frequency_eV": 3.98, "rms_fermi_velocity_1e5_m_per_s": 6.07, "resistivity_times_mean_free_path_1e-16_ohm_m2": 20.4, "lowest_plasma_frequency_eV": 3.96, "highest_plasma_frequency_eV": 4.02, "resistivity_times_mean_free_path_along_best_axis_1e-16_ohm_m2": 20.0, "resistivity_times_mean_free_path_along_worst_axis_1e-16_ohm_m2": 20.6}, "structure": {"cell": {"a": 8.122, "c": 4.491}, "sites": [["Ba", "2c", "1/3", "2/3", 0], ["Ag", "3f", 0.1968, 0, 0], ["Ag", "3g", 0.7149, 0, 0.5], ["Zn", "3g", 0.3679, 0, 0.5]], "relaxed_in": "r²SCAN", "starting_structure": "a calculated one from the Alexandria database"}, "ground_state": {"method": "r²SCAN", "program": "dft", "energy_above_hull_meV_per_atom": 90, "magnetic_order": "none"}, "notes_on_the_results": {"notes": ["The plasma frequency is 3.96 eV in the ab plane and 4.02 along c, with a root mean square of 3.98. On their own k-mesh, these sums have 0.38 states per eV and atom at the Fermi level.", "The resistivity times λ is 20.6 × 10⁻¹⁶ Ω m² in the ab plane and 20.0 along c, with a harmonic mean of 20.4."]}, "run_times": {"this_property": ["r²SCAN single point with band energies (11 atoms, 225 k-points, bands at 42 k-points): 60 s on 4 vCPUs (Intel Xeon).", "r²SCAN single point with band energies, 6 runs (11 atoms, 225 k-points): from 9 s (bands at 80 k-points) to 55 s (bands at 450 k-points) on 16 vCPUs, summing to 3.2 min.", "BoltzTraP2, band interpolation and Boltzmann transport, 4 runs (11 atoms, 5 bands): from 8 s (42 irreducible k-points) to 10 s (450 irreducible k-points) on 4 vCPUs (AMD EPYC), summing to 37 s.", "Together these used 57 vCPU-minutes."]}}